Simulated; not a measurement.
{"formula": "PdPtCuGa", "space_group": "Pmmm", "property": "Bader charges", "method": {"name": "r²SCAN, with Bader's analysis of the density", "program": "our DFT code", "known_error": "In our tests on over 100 crystals, our DFT code's and VASP's mean charges of an element differed by 0.01 e in the median, and by about 0.3 e at most, in perchlorates, where our DFT code's match a calculation with all the electrons."}, "notes": ["A Bader charge is not an oxidation state: in a salt it's usually smaller, and in an alloy it also counts how the atoms share the space.", "Our own script averages the atoms' charges, and gives any maximum of the density on a bond between two like atoms of a non-metal or metalloid to those atoms.", "Electrons between the atoms, as in an electride, count as an atom's unless the density has a maximum there.", "The values leave out spin–orbit coupling."], "values": {"mean_charges_e": {"Pd": -0.32, "Pt": -0.74, "Cu": 0.29, "Ga": 0.77}, "mean_basin_volumes_Å3": {"Pd": 15.5, "Pt": 18.2, "Cu": 10.7, "Ga": 11.0}}, "structure": {"cell": {"a": 3.495, "b": 3.965, "c": 3.996}, "sites": [["Pd", "1a", 0, 0, 0], ["Pt", "1g", 0, 0.5, 0.5], ["Cu", "1f", 0.5, 0.5, 0], ["Ga", "1d", 0.5, 0, 0.5]], "relaxed_in": "r²SCAN", "starting_structure": "a calculated one from the Alexandria database"}, "ground_state": {"method": "r²SCAN", "program": "our DFT code", "energy_above_hull_meV_per_atom": 18, "magnetic_order": "none"}, "notes_on_the_results": {"notes": ["The remaining notes are on the crystal's structure and ground state.", "The crystal lies 18 meV per atom above another structure of this formula, one from our own calculations in space group I-4m2."]}, "run_times": {"this_property": ["Our DFT code, r²SCAN single point with Bader charges (4 atoms, 3,696 k-points): 38 s on 4 vCPUs (AMD EPYC)."]}}